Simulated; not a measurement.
{"material": "amorphous SiO₂/largely crystalline HfO₂ with an oxide layer of 75% Sr and 25% Zr", "family": "dipole layers between amorphous silica and largely crystalline hafnia", "design": {"dopant": "Sr", "codopant": "Zr", "share": 25}, "added_cations_1e14_per_cm2": {"Sr": 5.44, "Zr": 1.81}, "method": "Learned potentials made this structure. NEP89 quenched the two films, and PET-MAD relaxed them, and then, with every mass set to 25 u, melted the middle of the stack at 5000 K, held it at 3200 K for 4.5 ps, cooled it to 1400 K in 9 ps and then to 100 K, and relaxed it. r²SCAN at 500 eV (PAW, Γ point, dipole correction) then relaxed it for up to 12 steps, towards 0.12 eV/Å. Atoms tagged 0 stayed where the potentials put them, and those tagged 2 moved as one body. The undoped stacks' and crystalline oxides' values were calculated beforehand in the DFT code, with the same PAW files. A threshold shift is the vacuum step of a blank, which is the same stack with a layer of HfO₂, less this stack's.", "check_against_measurements": "This method missed its check: for six elements, differences between mean shifts were 0.32 V off, where 0.25 was allowed and predicting no change gives 0.44. That supports a large change's direction, and not its size. The other quantities are unchecked. Measured with Sr alone, in other stacks: the most negative of five caps of unknown dose (Kirsch et al., Applied Physics Letters, 2008), whose shifts were 0.25 to 0.6 V in size (Sivasubramani et al., VLSI Symposium 2007). No measured shift was compared for Zr.", "limits": "There is no silicon channel, gate metal or fixed charge, and the layer was put at the interface by hand. The potentials have no explicit long-range electrostatics. PET-MAD's energies favour large dipoles more than r²SCAN's do, so it probably exaggerates differences between layers. The slab's free faces can set its gap. The melt's height is fixed by an assumed volume for each oxide, which the added thickness mostly repeats.", "note": "This is one small glass. Its step scatters from glass to glass by 0.6 to 1.2 V, depending on the layer, so only the mean of many is a prediction. A state's shares are as the DFT code divides it among the atoms, and another division would give other shares.", "zero_of_the_shifts": "The blank only adds HfO₂ to HfO₂, which should shift nothing, yet its vacuum step lies 0.26 ± 0.05 V from that of the stack with no layer, for an unknown cause. So the zero of these shifts is unsure by about that much, and those from the blank were mostly more negative than the measured ones.", "threshold_shift_of_all_cells_V": {"mean": -1.057, "standard_error": 0.075, "cells": 128, "mean_from_the_stack_with_no_layer": -0.793}, "r2SCAN": {"vacuum_step_hafnia_less_silica_eV": 0.756, "slab_gap_eV": 2.681, "highest_filled_state_shares": {"O": 0.95, "Si": 0.0, "Hf": 0.04, "Sr": 0.01, "Zr": 0.0}, "lowest_empty_state_shares": {"O": 0.55, "Si": 0.44, "Hf": 0.0, "Sr": 0.01, "Zr": 0.0}, "threshold_shift_V": -1.64, "largest_force_left_eV_per_angstrom": 0.087, "dopants": {"Sr": {"effective_coordination_number": 4.63, "oxygen_bond_angstrom": 2.48, "share_of_its_oxygens_on_Si": 0.29, "share_of_its_oxygens_on_Hf": 0.67}, "Zr": {"effective_coordination_number": 5.08, "oxygen_bond_angstrom": 2.079, "share_of_its_oxygens_on_Si": 0.09, "share_of_its_oxygens_on_Hf": 0.73}}, "Si_O_Si_bridges": 43, "oxygens_on_one_Si": 9, "O_O_bonds": 0}, "structure_from_the_learned_potentials": {"cell_angstrom": [10.5, 10.5, 29.0], "elements": "O Si O O O O Si O O O Si O O Si O O Si Si Si O O Si O O O Si Si O Si O O O Si O O Si Si O O Si O Si O Si O O O O Si Si O O Si O O Si O O Si O O O O O O O Si O O O Si O O O Hf O O O O O Hf O O Hf O O Hf O O O Hf O O O Hf O O O Hf O Hf O O O O O O O O O O O Hf O O Hf Hf Hf O O Hf O O Hf Hf Hf Hf Hf Hf Hf O O O Hf Hf Hf O O O O O O Hf O Sr Sr O O O O Sr Sr O Sr O Zr O Zr O Sr O O", "tags": "010010001011001101110100101100110100100110001000000100100001011101101111112212221112112212212112212111222112122222112122222121222111111121111212111111111111111111", "positions_angstrom": [[7.891, 5.193, 6.298], [9.198, 1.814, 10.465], [6.822, 0.282, 8.028], [1.609, 0.13, 7.979], [2.176, 1.127, 10.068], [0.536, 1.276, 5.857], [8.693, 3.921, 6.962], [8.406, 7.182, 8.0], [0.72, 7.785, 11.751], [0.491, 7.145, 7.892], [8.937, 4.703, 10.082], [7.744, 1.855, 9.819], [2.058, 3.404, 5.348], [9.74, 7.282, 8.938], [9.848, 6.058, 10.005], [5.007, 5.688, 9.722], [4.563, 2.6, 8.237], [2.317, 7.906, 11.589], [9.914, 7.478, 12.756], [4.227, 1.237, 11.649], [5.439, 8.671, 7.731], [8.645, 9.361, 10.748], [3.94, 5.146, 5.21], [1.858, 6.798, 5.619], [3.145, 3.66, 12.218], [4.308, 0.776, 5.908], [4.137, 2.872, 11.306], [10.284, 8.134, 14.206], [6.03, 9.64, 8.882], [7.02, 7.79, 5.825], [9.413, 5.992, 12.892], [2.796, 9.453, 11.353], [7.302, 1.797, 8.294], [9.656, 8.75, 9.627], [4.41, 7.724, 5.464], [0.564, 7.515, 6.296], [5.976, 5.142, 11.064], [9.622, 7.086, 5.668], [4.414, 2.258, 5.159], [3.444, 0.231, 10.618], [3.102, 7.332, 12.822], [1.221, 1.483, 8.781], [6.127, 2.892, 8.335], [3.434, 6.524, 5.946], [1.521, 5.982, 18.178], [3.928, 3.719, 7.282], [5.436, 10.142, 5.551], [4.317, 1.161, 7.5], [8.194, 6.815, 6.419], [3.628, 3.622, 5.693], [8.135, 2.38, 7.01], [5.762, 6.089, 12.304], [0.884, 2.815, 6.277], [3.536, 6.479, 7.555], [10.21, 1.565, 9.242], [1.424, 10.497, 6.357], [8.848, 4.271, 8.523], [2.868, 0.084, 5.62], [5.616, 8.594, 6.115], [9.445, 3.372, 10.962], [0.703, 9.109, 6.038], [7.474, 5.173, 10.513], [8.189, 5.611, 18.504], [4.666, 10.107, 9.681], [10.112, 3.799, 6.189], [3.892, 2.875, 9.662], [3.763, 6.428, 9.125], [1.507, 2.741, 7.794], [5.62, 3.596, 11.393], [7.091, 9.234, 10.097], [1.542, 1.636, 16.47], [2.764, 7.173, 10.073], [9.116, 0.37, 11.248], [9.898, 8.509, 19.502], [10.114, 0.649, 22.311], [8.366, 10.033, 22.024], [10.393, 0.874, 20.153], [6.614, 9.711, 23.836], [8.365, 7.309, 21.832], [8.361, 2.06, 21.825], [9.031, 7.969, 15.867], [0.059, 3.439, 18.877], [6.107, 3.583, 19.27], [4.863, 8.564, 23.413], [10.198, 6.11, 20.071], [7.601, 8.155, 17.606], [1.362, 8.565, 23.417], [1.362, 4.787, 22.027], [4.831, 8.83, 17.93], [4.863, 10.034, 22.022], [8.362, 3.311, 23.411], [4.96, 6.168, 17.964], [8.364, 4.784, 22.025], [9.729, 6.139, 16.348], [8.127, 7.334, 19.646], [3.114, 2.018, 23.78], [3.118, 7.27, 23.789], [2.932, 5.897, 15.838], [6.613, 5.898, 22.316], [3.056, 0.855, 20.166], [10.264, 10.118, 18.451], [4.838, 3.704, 16.721], [4.861, 4.786, 22.025], [6.61, 7.27, 23.784], [6.612, 2.019, 23.778], [3.146, 6.203, 20.213], [8.456, 0.541, 18.304], [4.859, 7.311, 21.829], [4.622, 8.246, 15.049], [4.861, 2.06, 21.825], [10.109, 2.017, 23.784], [1.362, 10.035, 22.024], [3.112, 0.649, 22.31], [1.36, 7.313, 21.834], [9.805, 9.642, 16.532], [6.577, 10.177, 18.414], [8.364, 8.563, 23.415], [3.183, 4.746, 17.338], [3.112, 9.711, 23.837], [1.359, 2.062, 21.827], [4.862, 3.311, 23.41], [10.115, 9.71, 23.84], [10.11, 7.268, 23.793], [1.509, 7.374, 19.674], [10.112, 5.901, 22.318], [1.429, 2.29, 19.747], [1.361, 3.313, 23.413], [6.615, 0.648, 22.309], [3.112, 5.901, 22.317], [5.865, 7.583, 16.359], [3.218, 8.68, 19.97], [3.098, 3.359, 19.249], [6.423, 0.906, 20.116], [10.143, 5.234, 18.14], [4.874, 7.36, 19.7], [4.797, 2.237, 19.719], [6.612, 4.459, 23.838], [6.508, 6.199, 20.283], [4.759, 0.917, 18.143], [2.156, 3.134, 16.57], [2.59, 0.509, 15.922], [10.112, 4.458, 23.841], [3.188, 10.04, 18.523], [3.111, 4.459, 23.84], [5.914, 8.35, 13.013], [3.916, 5.288, 13.796], [6.519, 5.734, 15.817], [7.329, 8.099, 14.923], [6.739, 0.24, 16.424], [1.568, 8.861, 18.078], [8.332, 2.608, 19.571], [4.863, 1.498, 15.681], [0.004, 1.705, 15.994], [2.196, 8.222, 15.325], [1.47, 1.015, 18.088], [8.417, 1.418, 16.093], [8.005, 3.244, 17.053], [6.507, 4.58, 17.524], [8.658, 8.422, 12.059], [8.344, 4.609, 14.47], [6.59, 8.681, 19.868], [7.672, 2.223, 14.553]]}, "structure_after_r2SCAN": {"cell_angstrom": [10.5, 10.5, 29.0], "elements": "O Si O O O O Si O O O Si O O Si O O Si Si Si O O Si O O O Si Si O Si O O O Si O O Si Si O O Si O Si O Si O O O O Si Si O O Si O O Si O O Si O O O O O O O Si O O O Si O O O Hf O O O O O Hf O O Hf O O Hf O O O Hf O O O Hf O O O Hf O Hf O O O O O O O O O O O Hf O O Hf Hf Hf O O Hf O O Hf Hf Hf Hf Hf Hf Hf O O O Hf Hf Hf O O O O O O Hf O Sr Sr O O O O Sr Sr O Sr O Zr O Zr O Sr O O", "tags": "010010001011001101110100101100110100100110001000000100100001011101101111112212221112112212212112212111222112122222112122222121222111111121111212111111111111111111", "positions_angstrom": [[7.891, 5.193, 6.298], [9.202, 1.818, 10.468], [6.822, 0.282, 8.028], [1.609, 0.13, 7.979], [2.18, 1.123, 10.063], [0.536, 1.276, 5.857], [8.693, 3.921, 6.962], [8.406, 7.182, 8.0], [0.707, 7.82, 11.601], [0.491, 7.145, 7.892], [8.96, 4.706, 10.091], [7.753, 1.864, 9.811], [2.058, 3.404, 5.348], [9.74, 7.282, 8.938], [9.877, 6.05, 9.971], [5.044, 5.635, 9.622], [4.563, 2.6, 8.237], [2.312, 7.895, 11.558], [9.947, 7.465, 12.647], [4.248, 1.245, 11.63], [5.439, 8.671, 7.731], [8.659, 9.368, 10.707], [3.94, 5.146, 5.21], [1.858, 6.798, 5.619], [3.189, 3.655, 12.244], [4.308, 0.776, 5.908], [4.158, 2.881, 11.303], [10.324, 8.144, 14.068], [6.03, 9.64, 8.882], [7.02, 7.79, 5.825], [9.471, 5.97, 12.732], [2.83, 9.44, 11.346], [7.302, 1.797, 8.294], [9.645, 8.781, 9.555], [4.41, 7.724, 5.464], [0.564, 7.515, 6.296], [5.982, 5.157, 10.997], [9.622, 7.086, 5.668], [4.414, 2.258, 5.159], [3.45, 0.232, 10.623], [3.006, 7.287, 12.815], [1.221, 1.483, 8.781], [6.127, 2.892, 8.335], [3.434, 6.524, 5.946], [1.506, 6.089, 17.969], [3.928, 3.719, 7.282], [5.436, 10.142, 5.551], [4.317, 1.161, 7.5], [8.194, 6.815, 6.419], [3.628, 3.622, 5.693], [8.135, 2.38, 7.01], [5.706, 6.198, 12.137], [0.884, 2.815, 6.277], [3.536, 6.479, 7.555], [10.208, 1.575, 9.231], [1.424, 10.497, 6.357], [8.848, 4.271, 8.523], [2.868, 0.084, 5.62], [5.616, 8.594, 6.115], [9.466, 3.371, 10.956], [0.703, 9.109, 6.038], [7.494, 5.179, 10.489], [8.167, 5.638, 18.283], [4.671, 10.116, 9.672], [10.112, 3.799, 6.189], [3.893, 2.867, 9.658], [3.79, 6.415, 9.113], [1.507, 2.741, 7.794], [5.639, 3.614, 11.365], [7.091, 9.236, 10.085], [1.526, 1.735, 16.239], [2.819, 7.168, 10.068], [9.129, 0.364, 11.222], [9.85, 8.612, 19.241], [10.076, 0.771, 22.065], [8.329, 10.155, 21.778], [10.352, 0.99, 19.902], [6.577, 9.833, 23.589], [8.327, 7.431, 21.586], [8.324, 2.181, 21.578], [9.019, 8.068, 15.71], [0.028, 3.526, 18.626], [6.046, 3.666, 18.953], [4.825, 8.685, 23.167], [10.162, 6.228, 19.834], [7.601, 8.199, 17.379], [1.325, 8.687, 23.17], [1.325, 4.908, 21.78], [4.808, 8.923, 17.682], [4.825, 10.156, 21.775], [8.325, 3.432, 23.164], [4.963, 6.261, 17.699], [8.326, 4.906, 21.778], [9.724, 6.217, 16.157], [8.093, 7.401, 19.406], [3.077, 2.14, 23.534], [3.08, 7.391, 23.543], [2.885, 5.998, 15.671], [6.576, 6.02, 22.069], [3.017, 0.969, 19.909], [10.216, 10.239, 18.236], [4.808, 3.858, 16.362], [4.823, 4.908, 21.779], [6.572, 7.392, 23.537], [6.575, 2.14, 23.532], [3.128, 6.318, 19.954], [8.406, 0.646, 18.081], [4.822, 7.432, 21.583], [4.659, 8.327, 14.819], [4.823, 2.181, 21.578], [10.072, 2.139, 23.537], [1.325, 10.156, 21.777], [3.075, 0.771, 22.063], [1.322, 7.434, 21.588], [9.704, 9.829, 16.279], [6.535, 10.294, 18.195], [8.327, 8.684, 23.169], [3.18, 4.843, 17.154], [3.074, 9.833, 23.59], [1.322, 2.184, 21.58], [4.824, 3.432, 23.164], [10.077, 9.831, 23.593], [10.073, 7.389, 23.546], [1.48, 7.498, 19.434], [10.075, 6.022, 22.072], [1.402, 2.393, 19.512], [1.324, 3.434, 23.166], [6.577, 0.769, 22.062], [3.074, 6.022, 22.071], [5.878, 7.668, 16.151], [3.182, 8.799, 19.707], [3.065, 3.47, 19.006], [6.384, 1.03, 19.87], [10.139, 5.334, 17.951], [4.842, 7.46, 19.454], [4.755, 2.336, 19.489], [6.575, 4.58, 23.592], [6.464, 6.3, 20.027], [4.722, 1.022, 17.9], [2.176, 3.217, 16.347], [2.57, 0.582, 15.722], [10.075, 4.58, 23.594], [3.148, 10.146, 18.264], [3.073, 4.58, 23.594], [5.989, 8.446, 12.856], [4.063, 5.31, 13.794], [6.549, 5.831, 15.541], [7.37, 8.206, 14.719], [6.698, 0.294, 16.177], [1.51, 8.974, 17.835], [8.284, 2.724, 19.326], [4.803, 1.588, 15.478], [0.006, 1.848, 15.725], [2.22, 8.272, 15.148], [1.425, 1.124, 17.848], [8.439, 1.385, 15.824], [7.932, 3.273, 16.704], [6.508, 4.65, 17.224], [8.669, 8.39, 11.974], [8.571, 4.54, 14.396], [6.569, 8.786, 19.609], [7.876, 2.147, 14.191]]}, "run_times": ["melt and quench of 2 cells with the learned potential PET-MAD, 64 runs (162 atoms): 3,407 to 6,170 s each on 4 vCPUs (AMD EPYC).", "r²SCAN relaxation, 128 runs (162 atoms): 111 to 1,262 s each on 16 vCPUs (AMD EPYC, Intel Xeon).", "HSE06 single point, 4 runs (162 atoms): 439 to 702 s each on 16 vCPUs (AMD EPYC)."]}